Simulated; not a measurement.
{"formula": "Ni3Ir", "space_group": "Pnma", "property": "magnetocrystalline anisotropy and orbital moments", "method": {"name": "r²SCAN with spin–orbit coupling, in the projected form, by second variation, summed by tetrahedra, without the spins' canting", "program": "dft", "known_error": "On 20 ferromagnetic metals in our tests, given their measured structures and orders, it had the measured easy direction for 16 and the anisotropy constant within a factor of two for 10, but another order can reverse its sign. r²SCAN has no unique form for spins that can tilt. On 60 random magnets with small cells, in the DFT code but with smearing, older PAW data and coarser k-meshes, the spin–orbit part in its multicollinear form, which we trust less, differed from the projected form's by a median of 21%, and had the other sign for 6."}, "notes": ["The anisotropy field is 2K/M, the magnetic hardness is √(K/μ₀M²), and the bound on the energy product is for a coercivity as large as that field.", "With so heavy an element, second variation can be a third off a self-consistent result.", "The anisotropy is for 0 K, and includes the dipolar energy. We haven't tested the orbital moments against measurements.", "An element's sites are numbered as they come in the structure.", "The remaining notes are on the crystal's structure and ground state.", "r²SCAN can give a metal moments that are too large, or that the real one lacks, and can choose the wrong order."], "caution": "The crystal's structure or ground state is in some doubt; see the notes after the results.", "values": {"anisotropy_constant_MJ_per_m3": 5.46, "anisotropy_energy_meV_per_magnetic_atom": 0.53, "easy_axis": "b", "hard_axis": "a", "direction_is_clear_of_the_k_point_error": true, "anisotropy_field_T": 20, "magnetic_hardness_parameter": 3.89, "bound_on_the_energy_product_kJ_per_m3": 90, "spin_magnetisation_T": 0.67, "orbital_moments_μB": {"spins along b": {"Ni1": 0.021, "Ni2": 0.06, "Ir": 0.036}, "spins along c": {"Ni1": 0.043, "Ni2": 0.049, "Ir": 0.078}}}, "structure": {"cell": {"a": 4.449, "b": 8.299, "c": 5.061}, "sites": [["Ni", "4c", 0.082, 0.25, 0.1303], ["Ni", "8d", 0.252, 0.5021, 0.8771], ["Ir", "4c", 0.078, 0.25, 0.6234]], "relaxed_in": "r²SCAN", "starting_structure": "a calculated one from the Alexandria database"}, "ground_state": {"method": "r²SCAN", "program": "dft", "energy_above_hull_meV_per_atom": 15, "magnetic_order": "ferromagnetic"}, "notes_on_the_results": {"notes": ["Spin–orbit coupling is added to the collinear state by second variation. In r²SCAN the spin moments within atomic spheres are Ni1 0.61, Ni2 0.92, Ir 0.43 μB. The magnetic atoms are taken to be those of Ni1 and Ni2.", "The easiest direction is b. Spins along c cost 0.53 meV per magnetic atom more, and along a, the hardest, 0.69. The barrier between the first two is K = 5.46 MJ/m³, to within about 0.16 from the k-points and how they are summed.", "In meV per magnetic atom, the energy along c less that along b is made of +0.51 from spin–orbit coupling in second variation with smearing, +0.02 from removing the smearing and +0.00 from the dipolar fields between the atoms (without a sample's shape). Half the change in each element's spin–orbit energy is Ni −0.25, Ir +0.71. That splits what two elements cause together equally between them, and would add up to the first part if second order were exact.", "Orbital moments are means over a site's atoms, projected on orthogonalised (Löwdin) atomic orbitals, in second variation, and positive where parallel to the atom's spin.", "The dipolar part is summed over the spin density of the run without spin–orbit coupling. It leaves out each atom's field on itself, taking an atom to be all the points that lie nearest to it.", "In its projected form, r²SCAN sees the spin density only along the direction that is being tested, so a tilt of the spins away from that direction has no exchange field. Symmetry lets the spins cant when they lie along some of these directions. The projected form leaves out the energy of that canting, which can exceed the whole anisotropy, and reverse its sign.", "The finest k-mesh has 1,728 points. The directions' energies are summed on it by tetrahedra, which have no smearing but converge more slowly with the k-mesh. The density, the spin and orbital moments and the elements' shares have a Gaussian smearing of 0.1 eV. The PAW data and the cutoff, of 627 eV, are the defaults of the DFT code.", "The remaining notes are on the crystal's structure and ground state.", "Learned potentials relaxed some other structures of this formula and put them higher, and DFT didn't calculate them, so one may still be lower."]}, "run_times": {"this_property": ["r²SCAN single point (16 atoms, 216 k-points, spin-polarised): 52 s on 8 vCPUs (Intel Xeon).", "NumPy and SciPy, dipolar sum over the spin density: 10 s on 8 vCPUs (Intel Xeon).", "r²SCAN single point with force-theorem magnetic anisotropy, continued from the converged state (16 atoms, 216 k-points, 1,728-point k-mesh for the non-self-consistent bands, spin-polarised): 9.5 min on 8 vCPUs (Intel Xeon).", "Together these used 84 vCPU-minutes."]}}